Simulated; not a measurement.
{"formula": "NiCo2O4", "space_group": "Imma", "property": "relaxed structure and formation energy", "method": {"name": "r²SCAN+U (U = 2.4 eV on Ni and 2.3 eV on Co)", "program": "dft", "known_error": "On oxides and halides with a U in our tests, it missed measured formation enthalpies by 0.03 eV per atom and volumes by 1% on average. Its competing phases and elements may have used any of our builds. Put on one zero, their energies agreed within 0.13 meV per atom in nine of ten, but about one magnetic run in fifty ended in another state."}, "notes": ["The hull is built from a list of measured and predicted phases of these elements, in the same method. Most of those were relaxed by a learned potential and then loosely by DFT, which in a few left the potential's cell as it was.", "The energies of the metals with a U, and of O₂, F₂ and Cl₂, each have a shift that is fitted to measured formation enthalpies.", "A label such as Co1 counts that element's sites, in the structure's order.", "The formation energy is relative to Ni's fitted energy, Co's fitted energy and O₂'s fitted energy.", "Its gap is called direct or indirect in the zone of the magnetic cell, which is twice as large as the crystal's primitive cell and folds its bands.", "In our tests on oxides of divalent Mn or Ni, the gap in r²SCAN with a U was mostly too narrow, by up to 1.8 eV.", "r²SCAN+U can choose the wrong magnetic order, or give one to a crystal that really has none."], "caution": "Some of these results are doubtful; see the notes after them.", "structure": {"cell": {"a": 5.682, "b": 5.911, "c": 7.805}, "sites": [["Ni", "4e", 0, 0.25, 0.6383], ["Co", "4a", 0, 0, 0], ["Co", "4c", 0.25, 0.25, 0.25], ["O", "8h", 0, 0.0377, 0.2427], ["O", "8i", 0.2207, 0.25, 0.0058]], "relaxed_in": "r²SCAN+U (U = 2.4 eV on Ni and 2.3 eV on Co)", "before_relaxation": {"source": "a calculated one from the Materials Project", "space_group": "P-1", "cell": {"a": 5.831, "b": 5.88, "c": 5.884, "alpha": 60.31, "beta": 60.95, "gamma": 60.37}, "sites": [["Ni", "2i", 0.3792, 0.3871, 0.3609], ["Co", "1a", 0, 0, 0], ["Co", "1b", 0, 0, 0.5], ["Co", "1c", 0, 0.5, 0], ["Co", "1d", 0.5, 0, 0], ["O", "2i", 0.2081, 0.7471, 0.7915], ["O", "2i", 0.2226, 0.2788, 0.7646], ["O", "2i", 0.247, 0.7951, 0.2175], ["O", "2i", 0.2488, 0.2531, 0.2099]]}}, "values": {"formation_energy_eV_per_atom": -1.209, "energy_above_hull_meV_per_atom": 20, "band_gap_eV": 2.24, "gap_is_direct": false, "least_direct_gap_eV": 2.31, "density_g_per_cm3": 6.1, "volume_Å3_per_atom": 9.36, "magnetic_order": "antiferromagnetic", "kind_of_order_is_decided_in_this_method": true, "net_moment_μB_per_formula_unit": 0.0, "dimensions_of_bonding": 3, "is_polar": false, "nearest_neighbours_Å": {"Co–O": 1.9, "Ni–O": 1.94}, "neighbours": {"Ni": "4 O (2 at 1.94 and 2 at 1.95 Å) [NiO₄ tetrahedron, angles 106 to 123°]", "Co1": "6 O (2 at 1.91 and 4 at 1.94 Å) [CoO₆ octahedron, angles 81 to 99°]", "Co2": "6 O (4 at 1.90 and 2 at 1.91 Å) [CoO₆ octahedron, angles 83 to 97°]", "O1": "3 Co (2 at 1.90 and 1 at 1.91 Å) and 1 Ni at 1.94 Å", "O2": "3 Co (1 at 1.91 and 2 at 1.94 Å) and 1 Ni at 1.95 Å"}, "shortest_distances_of_other_pairs_Å": {"Co–Co": 2.83, "Ni–Co": 3.19, "Ni–Ni": 3.33}, "lowest_mixture_of_other_formulas": [{"formula": "Co3O4", "space_group": "Fd-3m", "share_of_atoms": 0.667, "formation_energy_eV_per_atom": -1.309, "structure_is_from": "the Materials Project"}, {"formula": "Ni7O8", "space_group": "Fm-3m", "share_of_atoms": 0.306, "formation_energy_eV_per_atom": -1.166, "structure_is_from": "our own calculations"}, {"formula": "O2", "share_of_atoms": 0.027}], "energy_above_that_mixture_meV_per_atom": 20}, "measured": ["Measured on NiCo2O4 (spinel, Fd-3m): density 5.99 g/cm³ (powder, theoretical (X-ray) density).", "Measured on NiCo2O4 (spinel, Fd-3m): density 6.015 g/cm³ (X-ray density).", "Measured on NiCo2O4 (spinel, Fd-3m): saturation moment per atom 0.214 μB (0 K).", "Measured on NiCo2O4 (spinel, Fd-3m): saturation moment per atom 0.179 μB."], "notes_on_the_results": {"notes": ["DFT reaches this structure both by itself and after a learned potential has taken the relaxation's first steps. No distortion of lower symmetry was looked for, except any that an order of spins or orbitals brings, so the crystal may be unstable against one.", "The crystal's relaxation began in space group P-1 with 14 atoms in the primitive cell, and ended within 0.03 Å of the higher symmetry of space group Imma.", "Through its 4 O, Ni shares corners with 12 Co. Through its 6 O, each Co shares edges with 6 Co, and corners with 6 Ni.", "Another structure of this formula, one from the Materials Project in space group R-3m, lies 3 meV per atom above the crystal, which counts as a tie, and has nearly the same volume.", "Occupations of the d shells' natural orbitals, out of 1 for each spin, with U = 2.3 eV on Co and 2.4 eV on Ni: Ni, majority 1.00, 0.99 × 4 and minority 0.99 × 2, 0.98, 0.14, 0.13; Co2, 0.99 × 3, 0.33 × 2 in both spins; Co1, majority 1.00, 0.99 × 2, 0.34, 0.32 and minority 0.99 × 3, 0.32 × 2.", "The electrons with a U may settle in several states, and this is the lowest that a search found in this cell."]}, "run_times": {"relaxation_and_ground_state": ["The learned potential PET-OMat, first guess at the structure, which DFT may not use (14 atoms): 9 s on 4 vCPUs (AMD EPYC).", "r²SCAN+U single point, 25 runs: from 3 s (14 atoms, 48 k-points, light settings) to 1.7 min (28 atoms, 24 k-points, spin-polarised, light settings) on 4 vCPUs (AMD EPYC), summing to 18 min.", "r²SCAN+U single point, 4 runs (spin-polarised): from 19 s (28 atoms, 32 k-points, light settings) to 96 s (28 atoms, 192 k-points) on 16 vCPUs (AMD EPYC), summing to 4.2 min.", "r²SCAN+U search for the lowest filling of the orbitals, 4 runs (spin-polarised, light settings): from 1.7 min (28 atoms, 15 k-points) to 20 min (14 atoms, 3×3×3 k-mesh) on 4 vCPUs (AMD EPYC), summing to 43 min.", "r²SCAN+U single point, 5 runs (14 atoms, 4×4×4 k-mesh, spin-polarised): 82 s to 9.1 min each on 4 vCPUs (AMD EPYC), summing to 16 min.", "r²SCAN+U relaxation, 3 runs (spin-polarised): from 26 s (14 atoms, 48 k-points, 8 steps) to 99 s (28 atoms, 32 k-points, 10 steps) on 16 vCPUs (AMD EPYC), summing to 3.0 min.", "r²SCAN+U single point with band energies, 2 runs (28 atoms, 192 k-points, spin-polarised): 39 s (bands at 30 k-points) and 50 s (bands at 88 k-points) on 16 vCPUs (AMD EPYC).", "Together these used 7.5 vCPU-hours."]}}